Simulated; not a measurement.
{"material": "amorphous SiO₂/largely crystalline HfO₂ with an oxide layer of 50% La and 50% W, at 10.9×10¹⁴ cations/cm²", "family": "thinner and thicker dipole layers between amorphous silica and largely crystalline hafnia", "design": {"dopant": "W", "codopant": "La", "share": 50, "cations": 12}, "added_cations_1e14_per_cm2": {"La": 5.44, "W": 5.44}, "method": "Learned potentials made this structure. NEP89 quenched the two films, and PET-MAD relaxed them, and then, with every mass set to 25 u, melted the middle of the stack at 5000 K, held it at 3200 K for 4.5 ps, cooled it to 1400 K in 9 ps and then to 100 K, and relaxed it. r²SCAN at 500 eV (PAW, Γ point, dipole correction) then relaxed it for up to 12 steps, towards 0.12 eV/Å. Atoms tagged 0 stayed where the potentials put them, and those tagged 2 moved as one body. The undoped stacks' and crystalline oxides' values were calculated beforehand in the DFT code, with the same PAW files. A threshold shift is the vacuum step of a blank, which is the same stack with a layer of HfO₂, less this stack's. The blank's layer has as many cations as this one. What HSE06 adds to the blank is taken from a blank with eight. No cell was tested for whether bonds still join the silica to the hafnia.", "check_against_measurements": "At this dose the method failed its check. With La, Al and Y, mean shifts from the blank were 0.37 V off, where predicting no shift gives 0.29, though the three came out in the measured order. From the stack with no layer, which wasn't the check's zero, they were 0.20 V off. The measured values were interpolated or scaled from other doses, and the other elements and quantities are unchecked at this one. Measured with La alone, in other stacks: −55 mV for each 10¹⁴/cm² (Suarez-Segovia et al., IEEE Electron Device Letters), and −0.35 V from a cap of unknown dose (Sato et al., VLSI Symposium 2008). No measured shift was compared for W.", "limits": "There is no silicon channel, gate metal or fixed charge, and the layer was put at the interface by hand. The potentials have no explicit long-range electrostatics. PET-MAD's energies favour large dipoles more than r²SCAN's do, so it probably exaggerates differences between layers. The slab's free faces can set its gap. The melt's height is fixed by an assumed volume for each oxide, which the added thickness mostly repeats.", "note": "This is one small glass. Its step scatters from glass to glass by 0.6 to 1.2 V, depending on the layer, so only the mean of many is a prediction. A state's shares are as the DFT code divides it among the atoms, and another division would give other shares.", "zero_of_the_shifts": "The blank only adds HfO₂ to HfO₂, which should shift nothing, yet its vacuum step lies 0.41 ± 0.05 V from that of the stack with no layer, for an unknown cause. So the zero of these shifts is unsure by about that much, and those from the blank were mostly more negative than the measured ones.", "threshold_shift_of_all_cells_V": {"mean": -0.725, "standard_error": 0.071, "cells": 125, "mean_from_the_stack_with_no_layer": -0.318}, "r2SCAN": {"vacuum_step_hafnia_less_silica_eV": -0.753, "slab_gap_eV": 2.767, "highest_filled_state_shares": {"Si": 0.0, "O": 0.95, "Hf": 0.05, "La": 0.0, "W": 0.0}, "lowest_empty_state_shares": {"Si": 0.02, "O": 0.4, "Hf": 0.0, "La": 0.02, "W": 0.56}, "threshold_shift_V": -0.75, "largest_force_left_eV_per_angstrom": 0.036, "dopants": {"La": {"effective_coordination_number": 5.89, "oxygen_bond_angstrom": 2.433, "share_of_its_oxygens_on_Si": 0.33, "share_of_its_oxygens_on_Hf": 0.27}, "W": {"effective_coordination_number": 4.29, "oxygen_bond_angstrom": 1.814, "share_of_its_oxygens_on_Si": 0.12, "share_of_its_oxygens_on_Hf": 0.2}}, "Si_O_Si_bridges": 42, "oxygens_on_one_Si": 12, "O_O_bonds": 0}, "structure_from_the_learned_potentials": {"cell_angstrom": [10.5, 10.5, 32.0], "elements": "Si O O Si O O Si O O O O O O O O O O O Si Si O Si O O O O Si Si O O Si O O Si Si O Si O Si Si O O O O Si Si O O O O O O O Si Si O O O Si Si Si O O Si O O O Si O O O Si O O O O Hf O O O O Hf O O O O Hf O O O O O O Hf O Hf O O Hf O O O O Hf Hf Hf Hf Hf O Hf Hf Hf Hf O Hf Hf Hf O Hf O O O O Hf O Hf O O O O O O O O O O Hf O O Hf O Hf O O La O O La La O O O O O W O O W O La O O La O O O O O La W O O O O O W W O W O O O O", "tags": "001001101000110110010000100110111011001001111000011011011100100101110101111211211112112222121222212212221121211121221122111221112212122211222112111111111111111111111111111111111111111", "positions_angstrom": [[9.808, 4.388, 6.138], [6.827, 3.411, 7.932], [6.178, 4.989, 13.187], [0.954, 9.727, 6.585], [6.502, 7.398, 5.589], [4.881, 7.185, 10.078], [2.936, 4.5, 9.417], [2.878, 5.903, 8.494], [8.519, 7.812, 9.89], [0.759, 0.532, 5.599], [5.803, 4.938, 6.141], [9.678, 7.114, 7.593], [6.78, 7.4, 12.689], [3.745, 1.41, 11.805], [9.866, 4.404, 7.752], [2.933, 8.377, 9.031], [9.424, 1.248, 12.276], [4.779, 7.23, 7.426], [6.358, 0.833, 6.573], [9.085, 10.358, 13.112], [8.28, 4.0, 5.743], [10.03, 7.358, 6.03], [0.396, 3.266, 5.645], [7.738, 0.859, 7.472], [8.261, 6.347, 14.502], [0.888, 8.255, 5.904], [6.811, 3.658, 6.335], [9.396, 9.119, 10.353], [2.431, 9.71, 11.184], [4.859, 0.7, 7.289], [0.02, 4.011, 9.158], [1.944, 7.129, 11.052], [4.796, 2.683, 14.038], [3.263, 0.778, 7.724], [5.879, 3.657, 9.274], [2.926, 4.673, 11.042], [3.914, 7.117, 8.769], [10.159, 9.804, 7.607], [6.96, 4.053, 11.608], [6.037, 6.415, 6.784], [4.265, 3.652, 8.75], [0.177, 3.542, 12.266], [6.193, 4.901, 10.367], [1.594, 3.679, 8.987], [6.771, 6.377, 13.993], [0.844, 1.93, 6.45], [7.196, 6.24, 7.943], [6.655, 10.052, 5.592], [10.175, 5.834, 5.463], [1.299, 1.531, 11.186], [10.38, 5.247, 10.206], [2.39, 1.992, 7.013], [0.397, 8.831, 9.859], [2.683, 0.751, 10.823], [7.415, 8.677, 5.986], [9.314, 9.183, 11.957], [9.773, 2.765, 9.976], [3.179, 0.928, 9.315], [9.21, 0.554, 8.119], [8.287, 7.394, 8.361], [10.339, 2.196, 11.386], [6.299, 2.237, 5.728], [8.869, 8.301, 5.342], [1.899, 8.506, 10.253], [10.222, 1.77, 7.65], [8.405, 4.773, 11.756], [6.498, 2.658, 10.504], [6.122, 3.552, 14.122], [7.6, 8.695, 7.629], [8.974, 0.065, 9.674], [2.43, 9.941, 7.253], [10.013, 5.0, 11.778], [10.324, 2.853, 21.78], [4.48, 6.521, 17.624], [10.446, 3.846, 16.215], [6.266, 9.044, 26.647], [4.927, 7.349, 19.441], [2.667, 0.114, 23.005], [2.767, 9.046, 26.649], [2.816, 5.307, 23.013], [8.05, 0.114, 20.541], [6.483, 9.716, 21.332], [8.0, 5.484, 20.819], [4.512, 6.641, 24.644], [6.83, 7.0, 18.47], [4.79, 5.608, 20.54], [4.51, 2.643, 26.221], [9.764, 6.605, 26.605], [1.014, 9.365, 24.835], [2.764, 3.792, 26.658], [8.141, 8.527, 22.115], [6.261, 1.35, 26.591], [1.281, 9.116, 16.138], [2.764, 10.48, 25.115], [1.006, 1.395, 24.636], [6.266, 10.481, 25.118], [4.51, 1.39, 24.635], [9.982, 0.095, 22.928], [9.765, 10.485, 25.121], [9.766, 9.048, 26.653], [9.741, 5.75, 22.901], [4.515, 9.363, 24.829], [8.014, 1.394, 24.639], [4.516, 7.897, 26.225], [0.982, 1.461, 22.536], [6.388, 4.105, 20.321], [1.011, 2.643, 26.225], [4.47, 6.341, 22.483], [6.259, 3.792, 26.648], [9.785, 4.281, 20.598], [7.951, 6.605, 22.519], [6.214, 5.468, 17.012], [8.017, 7.897, 26.226], [4.396, 10.44, 21.098], [6.262, 5.232, 25.124], [2.763, 5.232, 25.131], [1.19, 6.492, 22.423], [2.124, 7.576, 13.821], [1.015, 7.899, 26.23], [9.762, 1.352, 26.596], [8.2, 5.3, 17.413], [2.696, 2.34, 21.716], [5.854, 9.377, 19.183], [9.764, 5.235, 25.132], [8.017, 6.643, 24.643], [9.651, 9.646, 21.192], [9.609, 0.902, 16.566], [5.51, 2.763, 21.434], [8.015, 4.117, 24.838], [8.018, 9.366, 24.833], [5.7, 7.793, 21.437], [2.764, 6.604, 26.602], [0.695, 8.257, 21.549], [2.76, 1.35, 26.586], [1.013, 4.118, 24.843], [6.267, 6.601, 26.596], [2.577, 9.332, 21.24], [6.289, 5.515, 22.991], [4.509, 4.114, 24.833], [8.012, 2.646, 26.225], [9.761, 3.794, 26.658], [4.425, 1.432, 22.453], [8.107, 3.189, 19.772], [1.01, 6.646, 24.648], [3.314, 7.683, 15.967], [3.254, 8.363, 19.605], [0.229, 6.068, 12.722], [2.23, 2.397, 19.401], [2.56, 2.751, 13.338], [2.538, 4.941, 13.848], [0.965, 5.331, 20.886], [4.226, 1.3, 18.58], [9.046, 7.972, 16.841], [2.387, 4.159, 17.738], [5.321, 0.095, 17.92], [5.698, 6.592, 15.202], [4.518, 9.671, 16.629], [8.734, 7.05, 18.27], [7.551, 10.426, 13.517], [10.215, 7.547, 14.65], [1.595, 0.946, 17.584], [4.648, 9.214, 12.646], [8.391, 2.777, 17.535], [5.915, 4.066, 18.388], [10.098, 9.939, 14.288], [6.639, 3.894, 15.6], [3.019, 7.743, 22.375], [7.074, 2.905, 12.899], [6.009, 0.836, 12.173], [0.754, 0.369, 16.132], [4.216, 6.676, 12.506], [0.097, 3.521, 18.85], [6.71, 0.97, 17.312], [1.04, 0.264, 20.757], [6.38, 9.374, 10.744], [0.792, 4.838, 17.379], [5.505, 8.109, 11.598], [6.109, 0.202, 22.983], [2.504, 6.269, 12.624], [9.117, 8.191, 19.586], [10.299, 6.031, 18.579], [1.551, 1.353, 14.861], [1.257, 6.29, 16.359]]}, "structure_after_r2SCAN": {"cell_angstrom": [10.5, 10.5, 32.0], "elements": "Si O O Si O O Si O O O O O O O O O O O Si Si O Si O O O O Si Si O O Si O O Si Si O Si O Si Si O O O O Si Si O O O O O O O Si Si O O O Si Si Si O O Si O O O Si O O O Si O O O O Hf O O O O Hf O O O O Hf O O O O O O Hf O Hf O O Hf O O O O Hf Hf Hf Hf Hf O Hf Hf Hf Hf O Hf Hf Hf O Hf O O O O Hf O Hf O O O O O O O O O O Hf O O Hf O Hf O O La O O La La O O O O O W O O W O La O O La O O O O O La W O O O O O W W O W O O O O", "tags": "001001101000110110010000100110111011001001111000011011011100100101110101111211211112112222121222212212221121211121221122111221112212122211222112111111111111111111111111111111111111111", "positions_angstrom": [[9.808, 4.388, 6.138], [6.827, 3.411, 7.932], [6.217, 4.928, 13.014], [0.954, 9.727, 6.585], [6.502, 7.398, 5.589], [4.903, 7.21, 10.04], [2.936, 4.491, 9.393], [2.878, 5.903, 8.494], [8.518, 7.808, 9.888], [0.759, 0.532, 5.599], [5.803, 4.938, 6.141], [9.678, 7.114, 7.593], [6.86, 7.375, 12.532], [3.723, 1.376, 11.787], [9.866, 4.404, 7.752], [2.92, 8.371, 8.978], [9.393, 1.23, 12.22], [4.779, 7.23, 7.426], [6.358, 0.833, 6.573], [9.075, 10.365, 13.081], [8.28, 4.0, 5.743], [10.03, 7.358, 6.03], [0.396, 3.266, 5.645], [7.738, 0.859, 7.472], [8.357, 6.242, 14.268], [0.888, 8.255, 5.904], [6.811, 3.658, 6.335], [9.395, 9.113, 10.348], [2.471, 9.654, 11.162], [4.859, 0.7, 7.289], [0.036, 3.989, 9.14], [1.964, 7.08, 10.957], [4.888, 2.63, 13.896], [3.263, 0.778, 7.724], [5.877, 3.664, 9.261], [2.926, 4.65, 11.024], [3.914, 7.117, 8.769], [10.159, 9.804, 7.607], [7.007, 4.052, 11.541], [6.037, 6.415, 6.784], [4.265, 3.652, 8.75], [0.206, 3.492, 12.221], [6.26, 4.918, 10.287], [1.609, 3.651, 8.961], [6.86, 6.325, 13.807], [0.844, 1.93, 6.45], [7.196, 6.24, 7.943], [6.655, 10.052, 5.592], [10.175, 5.834, 5.463], [1.27, 1.454, 11.126], [10.435, 5.23, 10.174], [2.39, 1.992, 7.013], [0.4, 8.839, 9.859], [2.672, 0.704, 10.808], [7.415, 8.677, 5.986], [9.308, 9.16, 11.952], [9.77, 2.751, 9.947], [3.183, 0.912, 9.309], [9.21, 0.554, 8.119], [8.287, 7.394, 8.361], [10.337, 2.156, 11.347], [6.299, 2.237, 5.728], [8.869, 8.301, 5.342], [1.902, 8.479, 10.213], [10.222, 1.77, 7.65], [8.458, 4.769, 11.676], [6.448, 2.661, 10.491], [6.21, 3.502, 13.988], [7.6, 8.695, 7.629], [8.973, 0.057, 9.667], [2.43, 9.941, 7.253], [10.062, 4.957, 11.738], [10.58, 2.941, 21.381], [4.55, 6.448, 17.383], [10.449, 3.816, 15.858], [6.465, 9.064, 26.209], [5.059, 7.397, 19.103], [2.849, 0.116, 22.567], [2.967, 9.067, 26.211], [3.01, 5.348, 22.594], [8.249, 0.157, 20.094], [6.701, 9.746, 20.905], [8.2, 5.671, 20.329], [4.712, 6.661, 24.206], [6.898, 7.006, 18.152], [4.931, 5.644, 20.176], [4.71, 2.663, 25.783], [9.963, 6.625, 26.168], [1.214, 9.386, 24.398], [2.964, 3.812, 26.22], [8.347, 8.617, 21.741], [6.461, 1.37, 26.154], [1.32, 9.086, 15.996], [2.964, 10.501, 24.677], [1.206, 1.416, 24.198], [6.466, 10.502, 24.681], [4.71, 1.411, 24.197], [10.174, 0.138, 22.507], [9.965, 10.505, 24.684], [9.965, 9.069, 26.215], [9.923, 5.774, 22.389], [4.715, 9.384, 24.392], [8.214, 1.414, 24.201], [4.715, 7.917, 25.787], [1.177, 1.502, 22.122], [6.569, 4.174, 20.069], [1.211, 2.663, 25.788], [4.662, 6.37, 22.087], [6.458, 3.812, 26.21], [9.974, 4.405, 20.261], [8.122, 6.693, 22.078], [6.287, 5.438, 16.793], [8.216, 7.918, 25.788], [4.598, 10.436, 20.693], [6.462, 5.252, 24.686], [2.962, 5.253, 24.693], [1.401, 6.535, 21.971], [2.171, 7.606, 13.66], [1.214, 7.92, 25.792], [9.962, 1.373, 26.158], [8.284, 5.271, 17.173], [2.906, 2.356, 21.326], [6.032, 9.404, 18.778], [9.964, 5.255, 24.694], [8.217, 6.664, 24.205], [9.856, 9.71, 20.767], [9.682, 0.87, 16.498], [5.693, 2.792, 21.107], [8.214, 4.138, 24.4], [8.218, 9.386, 24.395], [5.95, 7.804, 21.056], [2.964, 6.624, 26.164], [0.892, 8.303, 21.099], [2.96, 1.37, 26.148], [1.213, 4.139, 24.406], [6.467, 6.622, 26.158], [2.747, 9.391, 20.77], [6.508, 5.501, 22.524], [4.709, 4.135, 24.395], [8.212, 2.666, 25.787], [9.961, 3.814, 26.22], [4.62, 1.417, 22.049], [8.289, 3.257, 19.572], [1.21, 6.666, 24.21], [3.297, 7.673, 15.855], [3.411, 8.481, 19.088], [0.336, 5.995, 12.665], [2.399, 2.487, 19.05], [2.598, 2.778, 13.286], [2.692, 4.976, 13.811], [1.246, 5.357, 20.451], [4.344, 1.306, 18.224], [9.11, 7.919, 16.587], [2.455, 4.127, 17.241], [5.404, 0.093, 17.528], [5.799, 6.539, 15.006], [4.56, 9.674, 16.256], [8.818, 7.004, 18.03], [7.55, 10.405, 13.51], [10.258, 7.568, 14.463], [1.722, 0.941, 17.351], [4.713, 9.205, 12.693], [8.431, 2.747, 17.319], [6.065, 4.004, 18.166], [10.124, 9.974, 14.224], [6.732, 3.853, 15.445], [3.232, 7.761, 21.839], [7.201, 2.872, 12.819], [5.99, 0.842, 12.2], [0.798, 0.34, 15.964], [4.282, 6.679, 12.403], [0.226, 3.533, 18.504], [6.755, 0.986, 16.866], [1.217, 0.329, 20.33], [6.346, 9.434, 10.696], [0.818, 4.777, 17.028], [5.52, 8.138, 11.566], [6.318, 0.219, 22.557], [2.57, 6.251, 12.538], [9.237, 8.198, 19.283], [10.388, 5.993, 18.306], [1.55, 1.315, 14.65], [1.223, 6.298, 16.07]]}, "run_times": ["melt and quench of 2 cells with the learned potential PET-MAD, 64 runs (183 atoms): 2,870 to 6,989 s each on 4 vCPUs (AMD EPYC, Intel Xeon).", "r²SCAN relaxation, 127 runs (183 atoms): 169 to 1,057 s each on 16 vCPUs (AMD EPYC, Intel Xeon).", "HSE06 single point, 3 runs (183 atoms): 567 to 1,254 s each on 16 vCPUs (AMD EPYC, Intel Xeon)."]}